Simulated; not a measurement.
{"formula": "BaSrMgF6", "space_group": "P-31c", "property": "effective masses", "method": {"name": "r²SCAN without spin–orbit coupling or phonons, as the bare bands' conductivity masses, averaged over each edge's carriers at 300 K", "program": "The DFT code and BoltzTraP2 26.3.1", "known_error": "We have no test on bands as narrow as its holes', whose masses depend strongly on the functional, and whose real carriers often hop as small polarons, while in our tests the electrons' masses of 12 semiconductors were 8% off HSE06's."}, "notes": ["A carrier's mass is the harmonic mean over directions.", "The distance to the next band is the least at one k-point, among the states within 0.1 eV of the edge.", "A density-of-states mass gives the effective density of states at 300 K, and can lie under the conductivity mass where a band isn't parabolic.", "The remaining notes are on the crystal's structure and ground state.", "The gap of a halide in r²SCAN is typically 25 to 35% too narrow, by our tests."], "caution": "Some of these results are doubtful; see the notes after them.", "values": {"electron_mass_mₑ": 0.56, "electron_masses_by_direction_mₑ": {"in the ab plane": 0.57, "along c": 0.53}, "electron_density_of_states_mass_mₑ": 0.55, "effective_density_of_conduction_states_at_300_K_per_cm3": 1e+19, "conduction_bottom_at": "Γ", "distance_to_the_next_conduction_band_eV": 1.3, "hole_mass_mₑ": 11, "hole_masses_by_direction_mₑ": {"in the ab plane": 13, "along c": 8.0}, "hole_density_of_states_mass_mₑ": 7.6, "effective_density_of_valence_states_at_300_K_per_cm3": 5.2e+20, "valence_top_at": "Γ", "distance_to_the_next_valence_band_eV": 0.0}, "structure": {"cell": {"a": 5.895, "c": 10.508}, "sites": [["Ba", "2b", 0, 0, 0], ["Sr", "2c", "1/3", "2/3", 0.25], ["Mg", "2d", "2/3", "1/3", 0.25], ["F", "12i", 0.0504, 0.3857, 0.6436]], "relaxed_in": "r²SCAN", "starting_structure": "a calculated one from the Alexandria database"}, "ground_state": {"method": "r²SCAN", "program": "dft", "energy_above_hull_meV_per_atom": 112, "magnetic_order": "none"}, "notes_on_the_results": {"notes": ["A check of the slopes at some points suggests that the interpolation makes the holes about 9% too heavy."]}, "run_times": {"this_property": ["r²SCAN single point with band energies (18 atoms, 48 k-points, bands at 28 k-points): 13 s on 4 vCPUs (AMD EPYC).", "r²SCAN single point with band energies, 4 runs (18 atoms, 48 k-points): from 11 s (bands at 63 k-points) to 36 s (bands at 320 k-points) on 16 vCPUs (AMD EPYC), summing to 79 s.", "BoltzTraP2, band interpolation and Boltzmann transport (18 atoms, 14 bands, 186 irreducible k-points): 7 s on 4 vCPUs (AMD EPYC).", "Together these used 22 vCPU-minutes."]}}